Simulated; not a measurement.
{"formula": "W1.5Ni0.5B", "space_group": "I4/mcm", "property": "random alloy", "of": {"alloy": "(W1-xNix)2B", "x": 0.25}, "method": {"name": "r²SCAN on a special quasirandom cell of 48 atoms, at 0 K and without the entropy of mixing", "program": "The DFT code, and icet 4.0 for the arrangement", "known_error": "We have no test on such alloys, and in our tests on eight alloys of two metals, the mixing energy missed the measured or fitted one by 17 meV per atom on average, and by 48 in Cu–Au."}, "notes": ["Neither end member was found to have moments, and the cell was calculated without spin."], "caution": "Some of these results are doubtful; see the notes after them.", "values": {"mixing_energy_meV_per_atom": 96.9, "interaction_parameter_eV_per_shared_site": 0.776, "formation_energy_eV_per_atom": -0.174, "density_g_per_cm3": 15.2, "volume_Å3_per_atom": 11.5, "volume_above_vegards_law_percent": 2.3}, "structure": {"cell": {"a": 5.46, "c": 4.632}, "sites": [[{"W": 0.75, "Ni": 0.25}, "8h", 0.1688, 0.6688, 0], ["B", "4a", 0, 0, 0.25]], "relaxed_in": "r²SCAN", "starting_structure": "one between the relaxed W2B and Ni2B, both begun in the structure of W2B, which is a measured one from the Crystallography Open Database"}, "ground_state": {"method": "r²SCAN", "program": "dft", "energy_above_hull_meV_per_atom": 204}, "notes_on_the_results": {"notes": ["The cell didn't keep the structure that is given, since the atoms of one kind of site moved 0.15 Å together, so its values are those of a distorted form.", "Among measured and predicted phases the hull is of W2NiB2 (Immm) and W, and lies 107 meV per atom below the end members in this structure, from which the mixing energy is taken.", "The mixing energy takes the end members on the cell's own k-points, and would be 97.0 meV per atom with them on their usual meshes. In our tests on small cells of metals, the k-points left errors of up to 4 meV per atom in the mixing energy.", "The structure is the supercell's average, in W2B's symmetry, and the atoms lie up to 0.32 Å from its sites. A learned potential took the relaxation's first steps, and DFT finished it.", "The formation energy is relative to ferromagnetic fcc Ni, bcc W and α-rhombohedral B."]}, "run_times": {"this_property": ["r²SCAN single point, 5 runs (6 atoms): from 4 s (8×8×8 k-mesh, light settings) to 8 s (8×8×8 k-mesh, spin-polarised, light settings) on 4 vCPUs, summing to 29 s.", "r²SCAN relaxation, 2 runs (6 atoms): 5 s (8×8×8 k-mesh, 7 steps) and 12 s (11×11×11 k-mesh, 5 steps) on 4 vCPUs.", "r²SCAN single point with band energies (6 atoms, 576 k-points, bands at 248 k-points): 10 s on 4 vCPUs (Intel Xeon 6975P-C).", "r²SCAN single point with density of states (6 atoms, 256 k-points, 2,048-point k-mesh for the density of states): 5 s on 4 vCPUs (Intel Xeon 6975P-C).", "r²SCAN+SOC single point with density of states (6 atoms, 256 k-points, 2,048-point k-mesh for the density of states): 24 s on 4 vCPUs (Intel Xeon).", "The learned potential PET-OMat, first guess at the structure, which DFT may not use (6 atoms): 9 s on 4 vCPUs (AMD EPYC).", "r²SCAN single point, 14 runs: from 5 s (6 atoms, 720 k-points, light settings) to 16 s (12 atoms, 360 k-points, spin-polarised, light settings) on 4 vCPUs (AMD EPYC), summing to 2.2 min.", "r²SCAN single point (48 atoms, 6×6×6 k-mesh): 2.4 min on 16 vCPUs (AMD EPYC).", "r²SCAN relaxation, 3 runs (6 atoms): from 6 s (7×7×7 k-mesh, 2 steps) to 11 s (9×9×9 k-mesh, 9 steps) on 4 vCPUs (AMD EPYC), summing to 24 s.", "r²SCAN relaxation (48 atoms, 100 k-points, 7 steps): 4.0 min on 16 vCPUs (AMD EPYC).", "r²SCAN single point with band energies (6 atoms, 864 k-points, bands at 349 k-points): 13 s on 4 vCPUs (AMD EPYC).", "The learned potential PET-MAD, relaxations of the shaken end members, with the choice of their supercell (48 atoms): 44 s on 4 vCPUs (AMD EPYC).", "icet and the learned potential PET-MAD, search for a special quasirandom structure, and its relaxation to start DFT from (48 atoms): 34 s on 4 vCPUs (AMD EPYC).", "r²SCAN relaxation, unconverged (48 atoms, 100 k-points, 7 steps): 3.3 min on 16 vCPUs (AMD EPYC).", "Together these used 2.9 vCPU-hours.", "Of these, the runs added for a random alloy's supercell (methods run: r²SCAN, a learned potential) used 2.9 vCPU-hours.", "A calculation may also rest on runs that weren't added for it.", "Its runs, timed or not, include those on its pure end members."]}}